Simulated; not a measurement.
{"formula": "Mg2PdGa", "space_group": "P2_1/m", "property": "Bader charges", "method": {"name": "r²SCAN, with Bader's analysis of the density", "program": "our DFT code", "known_error": "In our tests on over 100 crystals, our DFT code's and VASP's mean charges of an element differed by 0.01 e in the median, and by about 0.3 e at most, in perchlorates, where our DFT code's match a calculation with all the electrons."}, "notes": ["A Bader charge is not an oxidation state: in a salt it's usually smaller, and in an alloy it also counts how the atoms share the space.", "Our own script averages the atoms' charges, and gives any maximum of the density on a bond between two like atoms of a non-metal or metalloid to those atoms.", "Electrons between the atoms, as in an electride, count as an atom's unless the density has a maximum there."], "caution": "The crystal's structure or ground state is in some doubt; see the notes after the results.", "values": {"mean_charges_e": {"Mg": 1.53, "Pd": -2.1, "Ga": -0.96}, "mean_basin_volumes_Å3": {"Mg": 6.7, "Pd": 31.1, "Ga": 26.1}}, "structure": {"cell": {"a": 5.451, "b": 4.378, "c": 6.22, "beta": 107.67}, "sites": [["Mg", "2e", 0.1395, 0.25, 0.4117], ["Mg", "2e", 0.2174, 0.25, 0.9208], ["Pd", "2e", 0.6158, 0.25, 0.3149], ["Ga", "2e", 0.6479, 0.25, 0.7527]], "relaxed_in": "r²SCAN", "starting_structure": "a calculated one from the Alexandria database"}, "ground_state": {"method": "r²SCAN", "program": "our DFT code", "energy_above_hull_meV_per_atom": 35, "magnetic_order": "none"}, "notes_on_the_results": {"notes": ["The remaining notes are on the crystal's structure and ground state.", "The crystal lies 35 meV per atom above another structure of this formula, one from OQMD in space group P6_3/mmc."]}, "run_times": {"this_property": ["Our DFT code, r²SCAN single point with Bader charges (8 atoms, 648 k-points): 7 s on 16 vCPUs (AMD EPYC)."]}}